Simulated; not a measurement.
{"formula": "ZnMoN2", "space_group": "P6_3/mmc", "property": "Seebeck coefficient against doping and temperature", "of": {"carriers": "electrons"}, "method": {"name": "Boltzmann equation at a constant relaxation time, on r²SCAN's bands with spin–orbit coupling", "program": "The DFT code and BoltzTraP2 26.3.1", "known_error": "In our tests on 18 doped crystals with gaps under 1 eV in r²SCAN, it missed 76 measured coefficients by 24 μV/K in the median, and nine in ten by under 100. Our checks add no k-points between the lines that a note describes, so a value can occasionally be off by several times what they show, above all where many bands cross near an edge, as in a supercell."}, "notes": ["Each mass is that of one parabolic band with as many electrons and the same conductivity or Seebeck coefficient. Those are of the electrons alone, and count the undoped crystal's own among them.", "The values without an axis are for grains of all orientations side by side.", "While one sign of carrier conducts, the coefficient depends on how the relaxation time changes with energy, and not on its length. The second set of values has scattering in proportion to the density of states, which in doped crystals missed measurements by more, nearly always falling short, and sometimes had the wrong sign.", "The highest power factor is sought among the dopings of 10¹⁷ to 10²¹ per cm³ that give the coefficient the carriers' own sign, and leave the Fermi level within 0.5 eV of the gap.", "Doping only moves the Fermi level in the static crystal's bands, which is crude at 10²¹ per cm³. Phonon drag and polarons are left out, and whether the crystal can be so doped or so heated isn't calculated."], "caution": "Some of these results are doubtful; see the notes after them.", "values": {"net_doping_per_cm3": [1e+18, 1e+19, 1e+20, 1e+21], "seebeck_coefficient_microvolt_per_K": {"300 K": [-569, -372, -184, -55], "600 K": [-365, -454, -269, -104], "900 K": [-139, -296, -316, -143]}, "seebeck_coefficient_with_scattering_by_density_of_states_microvolt_per_K": {"300 K": [-522, -325, -143, -29], "600 K": [-21, -385, -218, -61], "900 K": [141, -20, -249, -92]}, "seebeck_coefficient_by_axis_microvolt_per_K": {"a": {"300 K": [-569, -372, -185, -55], "600 K": [-331, -453, -268, -103], "900 K": [-100, -269, -315, -143]}, "c": {"300 K": [-568, -371, -184, -56], "600 K": [-419, -457, -269, -106], "900 K": [-207, -338, -318, -144]}}, "conductivity_over_relaxation_time_1e18_per_ohm_m_s": {"300 K": [0.051, 0.51, 5.0, 45], "600 K": [0.096, 0.49, 4.8, 44], "900 K": [0.66, 0.82, 4.5, 41]}, "conductivity_over_relaxation_time_by_axis_1e18_per_ohm_m_s": {"a": {"300 K": [0.045, 0.45, 4.5, 40], "600 K": [0.088, 0.43, 4.2, 39], "900 K": [0.63, 0.76, 4.0, 37]}, "c": {"300 K": [0.062, 0.62, 6.1, 55], "600 K": [0.11, 0.59, 5.8, 53], "900 K": [0.72, 0.95, 5.5, 51]}}, "undoped_seebeck_coefficient_microvolt_per_K": {"300 K": -234, "600 K": -149, "900 K": -116}, "undoped_seebeck_coefficient_with_scattering_by_density_of_states_microvolt_per_K": {"300 K": 344, "600 K": 201, "900 K": 157}, "undoped_seebeck_coefficient_by_axis_microvolt_per_K": {"a": {"300 K": -159, "600 K": -101, "900 K": -77}, "c": {"300 K": -364, "600 K": -233, "900 K": -185}}, "undoped_conductivity_over_relaxation_time_1e18_per_ohm_m_s": {"300 K": 0.00028, "600 K": 0.079, "900 K": 0.66}, "undoped_conductivity_over_relaxation_time_by_axis_1e18_per_ohm_m_s": {"a": {"300 K": 0.00027, "600 K": 0.075, "900 K": 0.63}, "c": {"300 K": 0.00031, "600 K": 0.086, "900 K": 0.71}}, "undoped_carriers_of_each_sign_per_cm3": {"300 K": 3300000000000000.0, "600 K": 9.5e+17, "900 K": 8.2e+18}, "fermi_level_above_the_conduction_band_bottom_eV": {"300 K": [-0.11, -0.05, 0.03, 0.19], "600 K": [-0.25, -0.15, -0.02, 0.17], "900 K": [-0.29, -0.24, -0.09, 0.15]}, "conductivity_mass_in_electron_masses": {"300 K": [0.56, 0.56, 0.56, 0.62], "600 K": [0.59, 0.59, 0.59, 0.65], "900 K": [0.63, 0.63, 0.63, 0.68]}, "seebeck_mass_in_electron_masses": {"300 K": [1.8, 1.8, 1.8, 1.9], "600 K": [1.8, 1.8, 1.8, 1.9], "900 K": [1.9, 1.9, 1.9, 1.9]}, "highest_power_factor_over_relaxation_time_1e10_W_per_m_K2_s": {"300 K": 18, "600 K": 49, "900 K": 85}, "doping_at_that_power_factor_per_cm3": {"300 K": 2e+20, "600 K": 6e+20, "900 K": 1e+21}, "seebeck_coefficient_at_that_power_factor_microvolt_per_K": {"300 K": -134, "600 K": -139, "900 K": -146}, "gap_of_these_bands_eV": 0.48}, "structure": {"cell": {"a": 2.905, "c": 10.694}, "sites": [["Zn", "2a", 0, 0, 0], ["Mo", "2c", "1/3", "2/3", 0.25], ["N", "4f", "1/3", "2/3", 0.6294]], "relaxed_in": "r²SCAN", "starting_structure": "a calculated one from the Open Quantum Materials Database"}, "ground_state": {"method": "r²SCAN", "program": "dft", "energy_above_hull_meV_per_atom": 22, "magnetic_order": "none"}, "notes_on_the_results": {"notes": ["The undoped crystal's own electrons and holes change the coefficient by 10 μV/K or more up to 10¹⁸ per cm³ at 600 K and up to 10¹⁹ at 900 K, and the second set's often at heavier doping and lower temperature too. Those values hang on the gap, and on giving electrons and holes the same relaxation time. r²SCAN usually makes a gap too narrow. HSE06 gives these bands a gap of 0.98 eV.", "The bands have a gap of 0.48 eV, against a gap of 0.48 eV without spin–orbit coupling.", "Within 0.3 eV of their bottom, the conduction bands have minima at a point near k = (0.15, 0.15, 0) (6 valleys). Here k is in the reciprocal axes of the conventional cell. Valleys with a barrier of under 15 meV between them count as one. Where two bands cross, the interpolation can make the crossing look like a valley.", "The sums count the calculated bands' states within 1.2 eV of the band edges, with BoltzTraP2's limit on the Fermi function's argument (fd._FD_XMAX) set to 60. For the second set, our script finds the mean squared velocity at each energy in bins of 0.005 meV, on up to eight randomly shifted k-meshes.", "BoltzTraP2 interpolated the bands from 354 k-points that symmetry leaves distinct, and misses further points near the edges by about 1 meV. The crystal's lattice planes lie up to 10.7 Å apart, so each k-point near a band edge was put on a line of 16 across the zone, at right angles to those planes. As a check, the sums were repeated with lines of half as many, and with a Fourier series that is smoother from one line to the next, each time with other random shifts. That changes the given tables of Seebeck coefficients and conductivities by 4% or less, with a coefficient's size taken as at least 86 μV/K and at most 500.", "The undoped values hang on the gap, and the coefficient above all on the assumption that electrons and holes have the same relaxation time. At 300, 600 and 900 K the two sets disagree even in its sign, so the bands alone don't settle it. At 300 K they hold only for a perfect crystal, since a real one's defects can outnumber so few carriers.", "The remaining notes are on the crystal's structure and ground state.", "Another structure of this formula, one from the Materials Project in space group P6_3mc, lies 15 meV per atom below the crystal.", "In r²SCAN, a gap as narrow as this crystal's is often half the real one, or less."]}, "run_times": {"this_property": ["r²SCAN+SOC single point with band energies, 2 runs (8 atoms, 300 k-points): 7 s (bands at 63 k-points) and 9 s (bands at 112 k-points) on 16 vCPUs (AMD EPYC).", "r²SCAN+SOC single point with band energies (8 atoms, 300 k-points, bands at 3 k-points): 8 s on 4 vCPUs (AMD EPYC).", "r²SCAN+SOC single point with band energies (8 atoms, 300 k-points, bands at 222 k-points): 82 s on 4 vCPUs (Intel Xeon).", "BoltzTraP2, band interpolation and Boltzmann transport, 3 runs (8 atoms, 4 bands): from 14 s (354 irreducible k-points) to 15 s (214 irreducible k-points) on 4 vCPUs (Intel Xeon), summing to 43 s.", "BoltzTraP2, band interpolation and search for valleys (8 atoms, 4 bands, 138 irreducible k-points): 4 s on 4 vCPUs (AMD EPYC).", "Together these used 13 vCPU-minutes."]}}